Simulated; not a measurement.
{"formula": "AlSb", "space_group": "F-43m", "property": "point defect", "of": {"defect": "Mg on Al's site"}, "method": {"name": "r²SCAN+rVV10 supercell at one k-point, searched from several starting structures in PBEsol, corrected for its size, and set against HSE06's band edges, with the energies of the states that are stable or nearly so from a larger supercell of 128 atoms", "program": "VASP 6.6.1, with our DFT code for the band edges and the permittivity, and pydefect 0.10.1 for the correction", "known_error": "Twenty-four acceptors' levels were 0.26 eV from measured ones on average, and mostly too deep; formation energies were 0.5 eV off for Schottky and Frenkel pairs, nearly all in halides, and a like calculation of neutral oxygen vacancies was 0.8 eV off; those tests had no larger supercell, with which 21 acceptors' error fell from 0.22 to 0.16 eV."}, "notes": ["Charges from +1 to −1 were calculated, in a supercell of 54 atoms whose images lie 13.1 Å apart. There, at one mean-value k-point, away from Γ, VASP relaxed six defect structures with PBEsol, and then, with r²SCAN+rVV10, the best at each charge that the defect held. A relaxation stops, often at its first step in the second functional, once it is predicted to gain under 4 meV more in the first or 8 meV in the second, and that gain is counted. One that runs out of steps may have up to 50 meV left. The size correction (after Kumagai and Oba) uses a static permittivity of 11.4.", "Only the nearest neighbours are listed, so longer bonds may be left out.", "The remaining notes are on the crystal's structure and ground state.", "The gap in r²SCAN+rVV10 is typically 20 to 30% too narrow, by our tests.", "With spin–orbit coupling a gap in r²SCAN+rVV10 is usually too narrow, so it needn't be nearer the real one than the gap without."], "structure": {"cell": {"a": 6.158}, "sites": [["Al", "4a", 0, 0, 0], ["Sb", "4c", 0.25, 0.25, 0.25]], "relaxed_in": "r²SCAN+rVV10", "starting_structure": "a measured one from the Crystallography Open Database"}, "values": {"host_band_gap_eV": 1.76, "stable_charges": [0, -1], "transition_levels": [{"charges": "0/-1", "above_valence_band_eV": 0.06, "below_conduction_band_eV": 1.71, "kind": "shallow acceptor"}], "formation_energy_with_fermi_level_at_valence_band_top_eV": {"0": 1.03, "-1": 1.09}, "formation_energy_with_fermi_level_in_mid_gap_eV": 0.21, "growth_for_these_energies": {"favours_the_defect": "most", "chemical_potentials_from_elements_at_0_K_eV": {"Mg": -0.82, "Al": -0.48}, "in_equilibrium_with": ["elemental Sb", "solid Mg₃Sb₂ from the Materials Project"]}}, "ground_state": {"method": "r²SCAN+rVV10", "program": "our DFT code", "energy_above_hull_meV_per_atom": 0, "magnetic_order": "none"}, "notes_on_the_results": {"notes": ["Aligned by the mean electrostatic potential, HSE06's valence-band top lies 0.21 eV below r²SCAN+rVV10's, and its conduction-band bottom 0.13 eV above r²SCAN+rVV10's, whose gap is 1.42 eV with the supercell's settings. These values leave out spin–orbit coupling, which narrows the ground state's gap by 0.21 eV. Unless it is said below, a deep level stays put while those edges move, so its depth changes by that edge's shift.", "With r²SCAN+rVV10, VASP also relaxed the states that are stable or nearly so in a larger supercell, of 128 atoms whose images lie 17.4 Å apart, and corrected them likewise. That changed their energies by −0.04 eV at −1. The results include those changes, while the structures and any other state's energy are the first cell's. Counting from the valence-band top, the first cell alone gave (0/−1) shallow, about 0.056 eV from the valence-band top by a hydrogen-like model.", "The level (0/−1) is shallow: no deeper state of its hole was found by a search that began in PBEsol, and a hydrogen-like model with a calculated band mass of 0.54 free-electron masses binds it by roughly 0.056 eV.", "At a charge of −1, it has 4 Sb at 2.73 Å, where Al had 4 Sb at 2.67 Å.", "With the Fermi level less than 0.67 eV below the conduction-band bottom its energy is below zero, so it would form until it had pushed the Fermi level back."]}, "run_times": {"this_property": ["Our DFT code, r²SCAN single point, 2 runs (2 atoms): 2 s (6×6×6 k-mesh) and 2 s (9×9×9 k-mesh) on 4 vCPUs (AMD EPYC).", "Our DFT code, r²SCAN single point with band energies, 3 runs (2 atoms): from 2 s (6×6×6 k-mesh, bands at 46 k-points) to 3 s (6×6×6 k-mesh, bands at 19 k-points) on 4 vCPUs (AMD EPYC), summing to 7 s.", "Our DFT code, HSE06 single point with band energies (2 atoms, 6×6×6 k-mesh, bands at 3 k-points): 6 s on 16 vCPUs (AMD EPYC).", "Our DFT code, r²SCAN DFPT Γ-point phonons, permittivity and Born charges with their ground state (2 atoms, 6×6×6 k-mesh, 11×11×11 k-mesh for the density and further k-points of its own for the field's response): 11 s on 4 vCPUs (AMD EPYC).", "pydefect, finite-size charge corrections, 6 runs: 2 s each on 4 vCPUs, summing to 12 s.", "Its runs, timed or not, include those on the perfect crystal, and any on an element, but not those behind its hull of competing phases."]}}